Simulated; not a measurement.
{"formula": "La5NbN6", "space_group": "C2/m", "property": "band gap", "method": {"name": "HSE06, without phonons or spin–orbit coupling", "program": "dft", "known_error": "In our tests HSE06 closed several narrow gaps, of up to 0.3 eV, and an optical one of 0.75 eV. A zero can also be false where the real crystal has a lower symmetry."}, "notes": ["The calculation keeps the crystal's symmetry, so it could miss a gap that needs orbitals or charges to order, or atoms to pair."], "structure": {"cell": {"a": 6.252, "b": 10.851, "c": 6.2, "beta": 109.25}, "sites": [["La", "2a", 0, 0, 0], ["La", "4g", 0, 0.3373, 0], ["La", "4h", 0, 0.1675, 0.5], ["Nb", "2d", 0, 0.5, 0.5], ["N", "4i", 0.2841, 0, 0.7303], ["N", "8j", 0.2169, 0.357, 0.7184]], "relaxed_in": "r²SCAN", "starting_structure": "a calculated one from the Alexandria database"}, "values": {"band_gap_eV": 0.0}, "ground_state": {"method": "r²SCAN", "program": "dft", "energy_above_hull_meV_per_atom": 53, "band_gap_eV": 0.0, "magnetic_order": "none"}, "run_times": {"this_property": ["HSE06 single point with band energies (12 atoms, 80 k-points, bands at 9 k-points): 31 s on 16 vCPUs (AMD EPYC).", "HSE06 single point (12 atoms, 80 k-points): 22 s on 16 vCPUs (AMD EPYC).", "Together these used 14 vCPU-minutes."]}}